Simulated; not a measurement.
{"formula": "BaMn2P2", "space_group": "I4/mmm", "property": "relaxed structure and ground state", "method": {"name": "vdW-DF3-opt2", "program": "VASP 6.6.1", "in_general": "The crystal is relaxed with density functional theory in VASP, a plane-wave PAW code, using vdW-DF3-opt2, a nonlocal van der Waals functional, with spin. DFT starts from a learned potential's guess (PET-MAD or PET-OMat) where that lies near the starting structure, and from the starting structure too where the guess goes far. A few collinear magnetic orders are tried wherever a moment survives, and the relaxation keeps the starting symmetry unless such an order lowers it. All this is at 0 K, for perfectly ordered crystals, without zero-point energy, spin–orbit coupling or a Hubbard U. VASP gives the energies, forces and stresses, and our own optimiser moves the atoms and the cell, with the stress corrected for the finite cutoff.", "caveats": ["This functional's exchange is a GGA's, which makes a magnetic insulator's gap far too narrow, or closes it. In our test rev-vdW-DF2 gave NiCl₂ 1.0 eV, where HSE06 gave 4.2."]}, "notes": ["This functional's exchange is a GGA's, which makes a magnetic insulator's gap far too narrow, or closes it. In our test rev-vdW-DF2 gave NiCl₂ 1.0 eV, where HSE06 gave 4.2."], "structure": {"cell": {"a": 3.769, "c": 12.727}, "sites": [["Ba", "2a", 0, 0, 0], ["Mn", "4d", 0, 0.5, 0.25], ["P", "4e", 0, 0, 0.3488]], "relaxed_in": "vdW-DF3-opt2", "starting_structure": "a measured one from the Crystallography Open Database", "before_relaxation": {"space_group": "I4/mmm", "cell": {"a": 4.037, "c": 13.061}, "sites": [["Ba", "2a", 0, 0, 0], ["Mn", "4d", 0, 0.5, 0.25], ["P", "4e", 0, 0, 0.357]]}}, "values": {"volume_Å3_per_atom": 18.08, "density_g_per_cm3": 5.68, "formation_energy_eV_per_atom": -0.833, "band_gap_eV": 0.0, "magnetic_order": "ferromagnetic", "net_spin_moment_μB_per_formula_unit": 2.81, "largest_atomic_spin_moment_μB": 1.43}, "measured": ["The calculation began from the structure of COD 7221162 (Zeitschrift fuer Naturforschung, Teil B. Anorganische Chemie, Organische Chemie (33,1978-41,1986) 35 141 1980)."], "notes_on_the_results": {"notes": ["Relaxed BaMn₂P₂: space group I4/mmm, 5 atoms in the primitive cell, 18.08 Å³ per atom, 5.68 g/cm³", "Neighbours: Ba has 8 P at 3.29 Å [BaP₈ cube]. Mn has 4 P at 2.27 Å and 4 Mn at 2.67 Å [MnP₄ tetrahedron]. P has 4 Mn at 2.27 Å and 4 Ba at 3.29 Å. The shortest Ba–Mn distance is 3.70 Å and Ba–Ba 3.77 Å.", "Formation energy: −0.833 eV per atom, from bcc Ba (space group Im-3m), antiferromagnetic fcc Mn (space group Fm-3m, not its usual form) and black P (space group Cmce; measured enthalpies usually start from red P or else from white P, which lies higher).", "Magnetism: ferromagnetic, with a net moment of 2.81 μB per formula unit (μ₀M = 0.363 T). The moments within atomic spheres, whose radii are about 0.4 of each atom's shortest bond and so grow with it, are Ba −0.04, Mn 1.43, P −0.06 μB.", "This is the lowest state found from 15 collinear starts. On the structure relaxed from parallel spins, rougher runs with fewer k-points give the states these energies in meV per Mn, by the share of Mn–Mn pairs that are opposed: parallel, 0; none at 2.67 Å and all at 6.36 Å, +12.6; 1/4 at 2.67 Å and none at 6.36 Å, +41; half at 2.67 Å and half at 6.36 Å, +42; all at 2.67 Å and all at 6.36 Å (2.0 μB on Mn), +89. With the full k-points, and relaxed only where that promised a gain, the best other state lies 11.3 meV per Mn higher. The list leaves out further states, from +97 up.", "Band gap (vdW-DF3-opt2): none, so it is a metal. The density of states at the Fermi level, averaged over about 0.1 eV, is 0.55 per eV per atom. Its spin polarisation is 35%, in favour of the minority spin."]}, "run_times": {"this_calculation": ["The learned potential PET-OMat, first guess at the structure, which DFT may not use (5 atoms): 7 s on 4 vCPUs (AMD EPYC).", "VASP, vdW-DF3-opt2 single point, 23 runs: from 21 s (5 atoms, 243 k-points, light settings) to 3.8 min (10 atoms, 270 k-points, spin-polarised) on 16 vCPUs, summing to 35 min.", "VASP, vdW-DF3-opt2 single point (20 atoms, 108 k-points, spin-polarised, light settings): 5.4 min on 32 vCPUs (Intel Xeon).", "The learned potential PET-OMat, finite-difference Hessian to precondition DFT's relaxation, 4 runs: from 9 s to 10 s (both of those: 5 atoms) on 4 vCPUs (AMD EPYC), summing to 39 s.", "VASP, vdW-DF3-opt2 relaxation, 4 runs (spin-polarised): from 1.8 min (5 atoms, 243 k-points, 3 steps) to 11 min (10 atoms, 120 k-points, 4 steps) on 16 vCPUs, summing to 19 min.", "VASP, vdW-DF3-opt2 single point with band energies (5 atoms, 512 k-points, bands at 128 k-points, spin-polarised): 2.0 min on 16 vCPUs (AMD EPYC).", "Together these used 18 vCPU-hours."]}}